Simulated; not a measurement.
{"formula": "FeRu5Ga4", "space_group": "P4/mmm", "property": "Bader charges", "method": {"name": "r²SCAN, with Bader's analysis of the density", "program": "our DFT code", "known_error": "In our tests on over 100 crystals, our DFT code's and VASP's mean charges of an element differed by 0.01 e in the median, and by about 0.3 e at most, in perchlorates, where our DFT code's match a calculation with all the electrons."}, "notes": ["A Bader charge is not an oxidation state: in a salt it's usually smaller, and in an alloy it also counts how the atoms share the space.", "Our own script averages the atoms' charges, and gives any maximum of the density on a bond between two like atoms of a non-metal or metalloid to those atoms.", "Electrons between the atoms, as in an electride, count as an atom's unless the density has a maximum there.", "The remaining notes are on the crystal's structure and ground state.", "r²SCAN puts the magnetic metals Cr, Fe and Co too low in energy beside many of their compounds, so one that has been made can seem unstable, most of all where that element is among its competing phases.", "r²SCAN can give a metal moments that are too large, or that the real one lacks, and can choose the wrong order."], "values": {"mean_charges_e": {"Fe": 0.59, "Ru": -0.55, "Ga": 0.55}, "mean_basin_volumes_Å3": {"Fe": 10.0, "Ru": 16.1, "Ga": 10.8}}, "structure": {"cell": {"a": 2.99, "c": 14.953}, "sites": [["Fe", "1a", 0, 0, 0], ["Ru", "1d", 0.5, 0.5, 0.5], ["Ru", "2h", 0.5, 0.5, 0.0973], ["Ru", "2h", 0.5, 0.5, 0.2985], ["Ga", "2g", 0, 0, 0.1991], ["Ga", "2g", 0, 0, 0.3995]], "relaxed_in": "r²SCAN", "starting_structure": "a calculated one from the Alexandria database"}, "ground_state": {"method": "r²SCAN", "program": "our DFT code", "energy_above_hull_meV_per_atom": 24, "magnetic_order": "antiferromagnetic"}, "run_times": {"this_property": ["Our DFT code, r²SCAN single point with Bader charges (40 atoms, 180 k-points, spin-polarised): 3.0 min on 16 vCPUs (Intel Xeon)."]}}